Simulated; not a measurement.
{"formula": "DyPtSb", "space_group": "F-43m", "property": "point defect", "of": {"defect": "interstitial H"}, "method": {"name": "r²SCAN supercell at one k-point, searched from several starting structures in PBEsol, corrected for its size, and set against HSE06's band edges", "program": "VASP 6.6.1, with our DFT code for the band edges and the permittivity, and pydefect 0.10.1 for the correction", "known_error": "Hydrogen's levels were 0.07 eV from measured ones on average in eight semiconductors; formation energies were 0.5 eV off for Schottky and Frenkel pairs, nearly all in halides, and a like calculation of neutral oxygen vacancies was 0.8 eV off."}, "notes": ["Charges from +1 to −1 were calculated, in a supercell of 48 atoms whose images lie 11.4 Å apart. There, at one mean-value k-point, away from Γ, VASP relaxed eleven defect structures with PBEsol, and then, with r²SCAN, the best at each charge that the defect held. A relaxation stops, often at its first step in the second functional, once it is predicted to gain under 4 meV more in the first or 8 meV in the second, and that gain is counted. One that runs out of steps may have up to 50 meV left. The size correction (after Kumagai and Oba) uses a static permittivity of 19.4. Across a direct gap of only 0.44 eV that permittivity may be too large, and so the correction too small.", "H₂ is taken as no richer than at 1000 K and 1 bar, and all else is at 0 K.", "Only its likeliest places were calculated, so a lower one may have been missed. Only the nearest neighbours are listed, so longer bonds may be left out.", "The remaining notes are on the crystal's structure and ground state.", "Dy is calculated as trivalent, with its 4f electrons held in the core, so their moment and levels are left out. Its PAW file is pslibrary's, regenerated with an added f projector that was set by agreement with VASP.", "The ground state's band edges weren't searched for again with spin–orbit coupling, so its gap with that may be too wide. The ground state's two gaps alone don't show whether spin–orbit coupling has inverted the bands.", "With spin–orbit coupling a gap in r²SCAN is usually too narrow, unless the bands are inverted, so it needn't be nearer the real one than the gap without.", "The ground state's values with spin–orbit coupling are our DFT code's without it, plus the changes that VASP finds in r²SCAN, since our DFT code can't add it with our PAW files that hold 4f electrons in the core."], "caution": "The crystal's structure or ground state is in some doubt; see the notes after the results.", "values": {"host_band_gap_eV": 0.77, "stable_charges": [1, -1], "transition_levels": [{"charges": "+1/-1", "above_valence_band_eV": 0.22, "below_conduction_band_eV": 0.55}], "formation_energy_with_fermi_level_at_valence_band_top_eV": {"+1": 1.58, "-1": 2.03}, "formation_energy_with_fermi_level_in_mid_gap_eV": 1.64, "growth_for_these_energies": {"favours_the_defect": "most", "chemical_potentials_from_elements_at_0_K_eV": {"H": -0.71}, "in_equilibrium_with": ["H₂ gas at 1000 K and 1 bar"]}}, "structure": {"cell": {"a": 6.568}, "sites": [["Dy", "4a", 0, 0, 0], ["Pt", "4c", 0.25, 0.25, 0.25], ["Sb", "4b", 0.5, 0.5, 0.5]], "relaxed_in": "r²SCAN", "starting_structure": "a calculated one from the Materials Project"}, "ground_state": {"method": "r²SCAN", "program": "our DFT code", "energy_above_hull_meV_per_atom": 0, "magnetic_order_without_4f_moments": "none"}, "notes_on_the_results": {"notes": ["Aligned by the mean electrostatic potential, HSE06's valence-band top lies 0.14 eV below r²SCAN's, and its conduction-band bottom 0.22 eV above r²SCAN's, whose gap is 0.42 eV with the supercell's settings. These values leave out spin–orbit coupling, which narrows the ground state's gap by 0.24 eV. The 4f electrons of Dy are held in the core, so any band edge, level or trapping that they would bring is left out. Unless it is said below, a deep level stays put while those edges move, so its depth changes by that edge's shift.", "The level (+1/−1) takes more than one electron at once (negative U), and there the charge 0 lies 0.21 eV higher by a hydrogen-like estimate.", "At a charge of +1, it has 1 Pt at 1.64 Å. At a charge of −1, it has 4 Dy at 2.64 to 2.70 Å and 4 Sb at 2.89 to 2.93 Å.", "The remaining notes are on the crystal's structure and ground state.", "Without spin–orbit coupling, a narrow gap in r²SCAN of a compound of Sb, Te, Hg or Tl can be too wide as well as too narrow."]}, "run_times": {"this_property": ["Our DFT code, r²SCAN single point (3 atoms, 5×5×5 k-mesh): 4 s on 4 vCPUs (AMD EPYC).", "Our DFT code, HSE06 single point (3 atoms, 6×6×6 k-mesh): 10 s on 16 vCPUs (AMD EPYC).", "Our DFT code, r²SCAN single point with band energies (3 atoms, 7×7×7 k-mesh, bands at 4 k-points): 5 s on 4 vCPUs (AMD EPYC).", "Our DFT code, r²SCAN DFPT Γ-point phonons, permittivity and Born charges with their ground state (3 atoms, 8×8×8 k-mesh, 10×10×10 non-uniform k-mesh for the field's response in a reduced basis): 2.3 min on 4 vCPUs (AMD EPYC).", "pydefect, finite-size charge corrections, 11 runs: 2 to 3 s each on 4 vCPUs (AMD EPYC), summing to 23 s.", "Its runs, timed or not, include those on the perfect crystal, and any on an element, but not those behind its hull of competing phases."]}}